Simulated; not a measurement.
{"formula": "K2Bi2Al2O7", "space_group": "P-3m1", "property": "relaxed structure and formation energy", "method": {"name": "r²SCAN", "program": "dft", "known_error": "On oxides and halides in our tests, it missed measured formation enthalpies by 0.07 eV per atom and volumes by 1% on average. Its competing phases and elements may have used any of our builds. Put on one zero, their energies agreed within 0.13 meV per atom in nine of ten, but about one magnetic run in fifty ended in another state."}, "notes": ["A learned potential took the relaxation's first steps, and DFT finished it. No distortion of lower symmetry was looked for, except any that an order of spins or orbitals brings, so the crystal may be unstable against one.", "The values with spin–orbit coupling rest on a further run, with no atom moved. All the others leave it out. In our tests on four compounds of Pb, formation energies lay 0.12 eV per atom below measured enthalpies on average without the coupling, and 0.03 below with it.", "The hull is built from a list of measured and predicted phases of these elements, in the same method. Most of those were relaxed by a learned potential and then loosely by DFT, which in a few left the potential's cell as it was.", "Without spin–orbit coupling, which lowers free atoms of Tl, Pb, Bi and Po, the cohesive energy is too high.", "A label such as O1 counts that element's sites, in the structure's order.", "The formation energy is relative to bcc K, rhombohedral Bi, fcc Al and O₂ molecules.", "Our list of phases has no other structure of this formula, so none was compared."], "values": {"formation_energy_eV_per_atom": -2.212, "energy_above_hull_meV_per_atom": 11, "cohesive_energy_eV_per_atom": 4.78, "band_gap_eV": 3.57, "gap_is_direct": false, "least_direct_gap_eV": 3.92, "density_g_per_cm3": 4.77, "volume_Å3_per_atom": 17.71, "magnetic_order": "none", "formation_energy_with_spin_orbit_eV_per_atom": -2.158, "band_gap_with_spin_orbit_eV": 3.53, "least_direct_gap_with_spin_orbit_eV": 3.78, "dimensions_of_bonding": 3, "is_polar": false, "nearest_neighbours_Å": {"Al–O": 1.74, "Bi–O": 2.05, "K–O": 2.88}, "neighbours": {"K": "9 O (3 at 2.88 and 6 at 3.04 Å)", "Bi": "3 O at 2.05 Å [BiO₃ trigonal pyramid]", "Al": "4 O (1 at 1.74 and 3 at 1.76 Å) [AlO₄ tetrahedron]", "O1": "2 Al at 1.74 Å (180° apart)", "O2": "1 Al at 1.76 Å, 1 Bi at 2.05 Å (Al–O–Bi 124°) and 3 K (1 at 2.88 and 2 at 3.04 Å)"}, "shortest_distances_of_other_pairs_Å": {"Bi–Al": 3.37, "Al–Al": 3.47, "K–Bi": 3.54, "K–K": 3.58, "K–Al": 3.69}, "lowest_mixture_of_other_formulas": [{"formula": "KAlO2", "space_group": "Pbca", "share_of_atoms": 0.615, "formation_energy_eV_per_atom": -2.811, "structure_is_from": "the Materials Project"}, {"formula": "Bi2O3", "space_group": "P2_1/c", "share_of_atoms": 0.385, "formation_energy_eV_per_atom": -1.284, "structure_is_from": "the Materials Project"}], "energy_above_that_mixture_meV_per_atom": 11}, "structure": {"cell": {"a": 5.744, "c": 8.059}, "sites": [["K", "2d", "1/3", "2/3", 0.4166], ["Bi", "2d", "1/3", "2/3", 0.8556], ["Al", "2c", 0, 0, 0.2155], ["O", "1a", 0, 0, 0], ["O", "6i", 0.1659, 0.8341, 0.7076]], "relaxed_in": "r²SCAN", "before_relaxation": {"source": "a calculated one, made by putting other elements into a structure from the Materials Project or the Crystallography Open Database and relaxing it with the learned potential PET-OMat", "space_group": "P-3m1", "cell": {"a": 5.83, "c": 8.279}, "sites": [["K", "2d", "1/3", "2/3", 0.419], ["Bi", "2d", "1/3", "2/3", 0.8558], ["Al", "2c", 0, 0, 0.2114], ["O", "1a", 0, 0, 0], ["O", "6i", 0.1646, 0.8354, 0.7105]]}}, "notes_on_the_results": {"notes": ["Through its 3 O, Bi shares corners with 3 Al. Through its 4 O, Al shares corners with 3 Bi and 1 Al (Al–O–Al 180°). That count leaves out K.", "No moments survive from a start with parallel spins.", "The band gap is indirect, from Γ to K. The least direct gap lies at a point near k = (0.32, 0.32, 0). Here k is in the reciprocal axes of the conventional cell.", "Without spin–orbit coupling, a wide gap in r²SCAN of an oxide of Bi is typically within about 10% of the measured edge of absorption."]}, "run_times": {"relaxation_and_ground_state": ["The learned potential PET-MAD, first guess at the structure, which DFT may not use (13 atoms): 11 s on 4 vCPUs (Intel Xeon).", "r²SCAN single point, 3 runs (13 atoms): from 5 s (48 k-points, spin-polarised) to 9 s (240 k-points) on 4 vCPUs (Intel Xeon), summing to 19 s.", "r²SCAN relaxation (13 atoms, 48 k-points, 5 steps): 10 s on 4 vCPUs (Intel Xeon Platinum 8488C).", "r²SCAN single point with band energies, 3 runs (13 atoms, 48 k-points): from 5 s (bands at 11 k-points) to 17 s (bands at 64 k-points) on 4 vCPUs, summing to 28 s.", "r²SCAN+SOC single point with band energies (13 atoms, 36 k-points, bands at 12 k-points): 13 s on 4 vCPUs (Intel Xeon 6975P-C).", "Together these used 5.4 vCPU-minutes."]}}